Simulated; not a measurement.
{"formula": "KGeO(PO4)", "space_group": "Pna2_1", "property": "electric field gradients and quadrupole couplings", "method": {"name": "r²SCAN", "program": "dft", "known_error": "In our tests on 74 crystals, 83 quadrupole couplings of various elements lay typically 10% from the measured ones, and within 25% four times in five, though small ones can be far off."}, "notes": ["The gradients are for atoms at rest. Vzz is the tensor's principal value of largest size. A coupling is the size of eQVzz/h, for the isotope's tabulated quadrupole moment Q (Stone, IAEA, INDC(NDS)-0833, 2021). A site's number counts its element's sites in the structure's order.", "The remaining notes are on the crystal's structure and ground state.", "The gap in r²SCAN is typically 20 to 30% too narrow, by our tests."], "structure": {"cell": {"a": 12.619, "b": 6.305, "c": 10.069}, "sites": [["K", "4a", 0.1087, 0.1889, 0], ["K", "4a", 0.1192, 0.779, 0.253], ["Ge", "4a", 0.1294, 0.498, 0.5641], ["Ge", "4a", 0.2489, 0.754, 0.8131], ["P", "4a", 0.0024, 0.6668, 0.8144], ["P", "4a", 0.1799, 0.0037, 0.5623], ["O", "4a", 0.0141, 0.4831, 0.4336], ["O", "4a", 0.0172, 0.5262, 0.6899], ["O", "4a", 0.0986, 0.812, 0.837], ["O", "4a", 0.0957, 0.1933, 0.2912], ["O", "4a", 0.1098, 0.1961, 0.5934], ["O", "4a", 0.109, 0.8115, 0.5323], ["O", "4a", 0.2235, 0.4668, 0.4302], ["O", "4a", 0.2298, 0.5465, 0.6881], ["O", "4a", 0.243, 0.46, 0.1773], ["O", "4a", 0.2456, 0.5413, 0.9432]], "relaxed_in": "r²SCAN", "starting_structure": "a measured one from the Crystallography Open Database"}, "values": {"sites": {"K1": {"Vzz_1e21_V_per_m2": -3.56, "asymmetry": 0.29, "Vzz_axis": "towards a neighbouring O", "isotope": "39K", "quadrupole_coupling_size_MHz": 5.2, "highest_NQR_line_MHz": 2.63}, "K2": {"Vzz_1e21_V_per_m2": -3.12, "asymmetry": 0.67, "Vzz_axis": "at 33° to its shortest bond (to O)", "isotope": "39K", "quadrupole_coupling_size_MHz": 4.55, "highest_NQR_line_MHz": 2.44}, "Ge1": {"Vzz_1e21_V_per_m2": 10.3, "asymmetry": 0.62, "isotope": "73Ge", "quadrupole_coupling_size_MHz": 48.8, "highest_NQR_line_MHz": 7.88}, "Ge2": {"Vzz_1e21_V_per_m2": -12.3, "asymmetry": 0.75, "isotope": "73Ge", "quadrupole_coupling_size_MHz": 58.3, "highest_NQR_line_MHz": 9.26}, "P1": {"Vzz_1e21_V_per_m2": -1.38, "asymmetry": 0.8}, "P2": {"Vzz_1e21_V_per_m2": -1.29, "asymmetry": 0.34}, "O1": {"Vzz_1e21_V_per_m2": 11.1, "asymmetry": 0.39, "isotope": "17O", "quadrupole_coupling_size_MHz": 6.9, "highest_NQR_line_MHz": 2.01}, "O2": {"Vzz_1e21_V_per_m2": 11.6, "asymmetry": 0.39, "isotope": "17O", "quadrupole_coupling_size_MHz": 7.19, "highest_NQR_line_MHz": 2.1}, "O3": {"Vzz_1e21_V_per_m2": 10.6, "asymmetry": 0.52, "isotope": "17O", "quadrupole_coupling_size_MHz": 6.55, "highest_NQR_line_MHz": 1.88}, "O4": {"Vzz_1e21_V_per_m2": 10.4, "asymmetry": 0.41, "isotope": "17O", "quadrupole_coupling_size_MHz": 6.42, "highest_NQR_line_MHz": 1.87}, "O5": {"Vzz_1e21_V_per_m2": 10.9, "asymmetry": 0.45, "isotope": "17O", "quadrupole_coupling_size_MHz": 6.77, "highest_NQR_line_MHz": 1.96}, "O6": {"Vzz_1e21_V_per_m2": 10.5, "asymmetry": 0.4, "isotope": "17O", "quadrupole_coupling_size_MHz": 6.52, "highest_NQR_line_MHz": 1.9}, "O7": {"Vzz_1e21_V_per_m2": 12.7, "asymmetry": 0.54, "isotope": "17O", "quadrupole_coupling_size_MHz": 7.85, "highest_NQR_line_MHz": 2.24}, "O8": {"Vzz_1e21_V_per_m2": 12.7, "asymmetry": 0.54, "isotope": "17O", "quadrupole_coupling_size_MHz": 7.84, "highest_NQR_line_MHz": 2.24}, "O9": {"Vzz_1e21_V_per_m2": 10.6, "asymmetry": 0.49, "isotope": "17O", "quadrupole_coupling_size_MHz": 6.54, "highest_NQR_line_MHz": 1.88}, "O10": {"Vzz_1e21_V_per_m2": 10.6, "asymmetry": 0.54, "isotope": "17O", "quadrupole_coupling_size_MHz": 6.54, "highest_NQR_line_MHz": 1.87}}}, "ground_state": {"method": "r²SCAN", "program": "dft", "energy_above_hull_meV_per_atom": 0, "magnetic_order": "none"}, "run_times": {"this_property": ["r²SCAN single point with electric field gradients (64 atoms, 48 k-points): 53 s on 16 vCPUs (AMD EPYC)."]}}